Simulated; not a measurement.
{"formula": "NiPdI4", "space_group": "C2/m", "property": "refractive index and optical absorption", "method": {"name": "r²SCAN+U+rVV10 by independent particles, moved to HSE06's gap, without excitons, local fields, phonons or spin–orbit coupling", "program": "dft", "known_error": "In our test on PbTe, whose gap spin–orbit coupling nearly closes, this method falsely made it a solar cell of 28% efficiency."}, "notes": ["Those differ slightly, which adds to the error of any difference between the runs, and can by itself fail a check.", "Spin–orbit coupling, which is left out, may change the gap and this spectrum.", "HSE06 can hold up moments and open a false gap in a compound that is really a metal, as many with one d electron or a mixed valence are.", "The onsets share the error of HSE06's gap. In our tests on 44 magnetic insulators of 3d metals, HSE06 missed the measured gap, mostly an edge of absorption, by 0.7 eV on average, and was usually too wide.", "The remaining notes are on the crystal's structure and ground state.", "The ground state's two gaps alone don't show whether spin–orbit coupling has inverted the bands.", "In our tests on five chlorides and bromides, the gap in r²SCAN with a U was up to 1.5 eV too narrow.", "r²SCAN+U+rVV10 can choose the wrong magnetic order, or give one to a crystal that really has none."], "caution": "Some of these results are doubtful; see the notes after them.", "structure": {"cell": {"a": 14.627, "b": 3.876, "c": 7.442, "beta": 115.93}, "sites": [["Ni", "2a", 0, 0, 0], ["Pd", "2d", 0, 0.5, 0.5], ["I", "4i", 0.1021, 0, 0.4284], ["I", "4i", 0.3681, 0, 0.9882]], "relaxed_in": "r²SCAN+U+rVV10 (U = 2.4 eV on Ni)", "starting_structure": "a calculated one from the Alexandria database"}, "values": {"refractive_index_at_long_wavelengths": 2.96, "electronic_permittivity": 8.92, "refractive_index_at_589_nm": 2.7, "refractive_index_at_589_nm_by_polarisation": {"nearly perpendicular to the ab plane": 1.68, "at 3° from a": 2.98, "along b": 3.43}, "birefringence_at_long_wavelengths": 0.956, "birefringence_at_589_nm": 1.75, "abbe_number": null, "onset_of_direct_absorption_at_1_per_μm_eV": 1.03, "onset_above_band_gap_eV": 0.37, "onset_of_direct_absorption_at_10_per_μm_eV": 1.44, "direct_absorption_at_589_nm_per_μm": 11, "efficiency_of_an_ideal_solar_cell_0.5_μm_thick_by_direct_absorption_percent": 16.0}, "ground_state": {"method": "r²SCAN+U+rVV10", "program": "dft", "energy_above_hull_meV_per_atom": 67, "magnetic_order": "antiferromagnetic"}, "notes_on_the_results": {"notes": ["Spin–orbit coupling takes much of r²SCAN+U+rVV10's gap, so this spectrum, which lacks it, may be far from the real one.", "Every transition is moved up by 0.68 eV, which makes the least direct gap 1.03 eV, as in HSE06. The band gap in HSE06 is 0.66 eV, and without phonons nothing is absorbed between the two.", "The transition across r²SCAN+U+rVV10's least direct gap is weak: its Kane energy 2|p|²/m is 0.46 eV, as a mean over polarisations. No transition at that point up to 3.0 eV higher has a mean Kane energy of 1 eV.", "Some polarisation reaches 1 per μm at 1.03 eV, and at 1.39 eV all of them do, a spread of 0.36 eV. The first polarisation lies along c and the last nearly perpendicular to the bc plane, 84° apart.", "Up to 8 eV, the mean ε₂, smoothed by 0.1 eV, has peaks of 9.0 at 1.6 eV, 5.9 at 2.9 eV, 2.6 at 4.5 eV and 6.4 at 7.3 eV.", "Light of 589 nm lies above the direct gap, so the index there is the real part of a complex one, which we haven't tested and which can change fast with the wavelength. The mean index rises by 0.3336 from 656 to 486 nm, for an Abbe number of 5.2, which doesn't count, since the crystal absorbs at or near those wavelengths.", "The mean indices, the absorption, its onsets and the efficiency are from n and k averaged over the three principal polarisations, whose permittivities are the eigenvalues of the complex tensor. The electronic permittivity is the mean of those eigenvalues in the static limit, and so needn't be the mean index squared. At 589 nm the three polarisations have indices of 1.75, 2.93 and 3.43, and coefficients 4πk/λ of 8.7, 8.6 and 17 per μm. The principal polarisations aren't all linear here, so their indices differ from those of linear ones, which give the birefringence. The onsets that are given for single polarisations are for linear ones, which needn't be these. Where the polarisations differ much, a real film or powder can be far from their mean, depending on its grains' size and orientation.", "Sunlight (AM1.5G) offers 61.1 mA/cm² above the band gap of 0.66 eV, of which a film 500 nm thick on a mirror, with no reflection at its front, absorbs 46.2 by direct transitions. With only the radiative loss of a perfect absorber with that gap, a film's efficiency would be 16.0%. That is as uncertain as the absorption near the edge.", "The shift exceeds the gap that it corrects, so the strength of the absorption near the edge is uncertain. Where that absorption is strong, the index is uncertain too, even at long wavelengths. In a magnet one shift for all transitions is crude, and those within an ion's own shell, which colour many such crystals, are missing. Local fields would lower the index and the absorption most for light polarised perpendicular to its layers. In our tests on four layered semiconductors, that index less the one within the layers was 0.2 to 0.6 too high, so a large birefringence may be half the real one, and a small one many times too small or of the wrong sign. If p, d or f levels of I form a band edge, spin–orbit coupling mixes them, which can brighten a weak or forbidden transition, though not one that parity forbids, and can shrink the spread between polarisations.", "The remaining notes are on the crystal's structure and ground state.", "The crystal's relaxation moved far from the starting structure."]}, "run_times": {"this_property": ["HSE06 single point with band energies (12 atoms, 36 k-points, bands at 8 k-points, spin-polarised): 3.1 min on 16 vCPUs (Intel Xeon).", "PBEsol+U single point (12 atoms, 12 k-points, spin-polarised): 12 s on 4 vCPUs (Intel Xeon).", "PBEsol+U single point (12 atoms, 12 k-points, spin-polarised): 7 s on 16 vCPUs (Intel Xeon).", "PBEsol+U search for the lowest filling of the orbitals (12 atoms, 12 k-points, spin-polarised, light settings): 79 s on 4 vCPUs (Intel Xeon).", "HSE06 single point with band energies (12 atoms, 36 k-points, bands at 8 k-points, spin-polarised): 8.0 min on 32 vCPUs (Intel Xeon).", "r²SCAN+U+rVV10 single point with independent-particle optics, 2 runs (12 atoms, 120 k-points, spin-polarised): 56 s (1 k-point for the optics, 37 empty bands) and 18 min (86 empty bands, k·p interpolation between the k-points) on 16 vCPUs (Intel Xeon).", "Together these used 10 vCPU-hours."]}}